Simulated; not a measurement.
{"formula": "Rb2NiMnBr6", "space_group": "Fm-3m", "property": "band gap", "method": {"name": "HSE06, without phonons or spin–orbit coupling", "program": "dft", "known_error": "In our tests on 44 magnetic insulators of 3d metals, HSE06 missed the measured gap, mostly an edge of absorption, by 0.7 eV on average, and was usually too wide."}, "notes": ["The least direct gap is taken within one spin.", "Excitations within a partly filled d shell can absorb light far below this gap.", "The remaining notes are on the crystal's structure and ground state.", "r²SCAN+U+rVV10 can choose the wrong magnetic order, or give one to a crystal that really has none."], "structure": {"cell": {"a": 10.429}, "sites": [["Rb", "8c", 0.25, 0.25, 0.25], ["Ni", "4a", 0, 0, 0], ["Mn", "4b", 0.5, 0.5, 0.5], ["Br", "24e", 0.2455, 0, 0]], "relaxed_in": "r²SCAN+U+rVV10 (U = 2.4 eV on Ni and 1.7 eV on Mn)", "starting_structure": "a calculated one from the Alexandria database"}, "values": {"band_gap_eV": 2.59, "gap_type": "indirect", "valence_top_at": "L", "conduction_bottom_at": "X", "least_direct_gap_eV": 2.65, "least_direct_gap_at": "X", "sizes_of_the_largest_moments_within_atomic_spheres_μB": {"Mn": 4.48, "Ni": 1.61}}, "ground_state": {"method": "r²SCAN+U+rVV10", "program": "dft", "energy_above_hull_meV_per_atom": 36, "band_gap_eV": 1.82, "magnetic_order": "ferrimagnetic"}, "notes_on_the_results": {"notes": ["Both edges belong to the majority spin."]}, "run_times": {"this_property": ["HSE06 single point with band energies (10 atoms, 3×3×3 k-mesh, bands at 3 k-points, spin-polarised): 27 s on 16 vCPUs (Intel Xeon)."]}}